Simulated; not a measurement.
{"formula": "Ca2Pd3ZnSn4", "space_group": "P-4m2", "property": "optical response and colour of a metal", "method": {"name": "r²SCAN", "program": "dft", "known_error": "In our tests on 21 metals, its reflectance near 633 nm missed the measured one by 4 percentage points in the median, but by 19 to 28 in copper, TiN and AuAl₂, and in an earlier test by 38 in VN."}, "notes": ["The spectrum is that of independent particles, without local fields or spin–orbit coupling. The free electrons' damping isn't calculated, but taken as 0.1 eV. The transitions between bands are smeared by 0.1 eV, and their lifetimes, which would smooth peaks and dips, are left out.", "A reflectance is a flat surface's at normal incidence, and the colour is that of its mirror reflection in daylight. They and ε are means over polarisations. The film is free-standing and has that mean ε, and the sunlight is AM1.5G. The sphere is far smaller than the wavelength, and a value for a range is a mean over photon energy. The dip is the lowest clear local minimum from 390 to 750 nm, and its place is only rough.", "The lowest plasmon is taken as the first energy at which ε₁ rises through zero with an ε₂ under 2, or under 5 if that zero is sharp. The strongest peak of energy loss can lie far higher. Over 8 eV ε₁ often grazes zero, so the plasmon can be many eV wide, and another zero could have counted. Its energy hasn't been tested against measurement."], "structure": {"cell": {"a": 4.45, "c": 11.272}, "sites": [["Ca", "2g", 0, 0.5, 0.2445], ["Pd", "1a", 0, 0, 0], ["Pd", "2g", 0, 0.5, 0.6341], ["Zn", "1b", 0.5, 0.5, 0], ["Sn", "1c", 0.5, 0.5, 0.5], ["Sn", "1d", 0, 0, 0.5], ["Sn", "2g", 0, 0.5, 0.866]], "relaxed_in": "r²SCAN", "starting_structure": "a calculated one from the Alexandria database"}, "values": {"unscreened_plasma_energy_of_free_electrons_eV": 5.31, "least_unscreened_plasma_energy_over_polarisations_eV": 4.6, "polarisation_of_plasmon_and_onset": "across c", "lowest_plasmon_eV": 12.42, "interband_onset_eV": null, "reflectance_percent": {"450 nm": 36, "550 nm": 54, "633 nm": 65, "650 nm": 66}, "permittivity_at_633_nm": {"ε1": -8.5, "ε2": 9.8}, "dip_in_reflectance": {"wavelength_nm": 460, "reflectance_percent": 36}, "interband_ε2": {"0.5 eV": 63, "0.75 eV": 35, "1 eV": 25, "1.25 eV": 18, "1.5 eV": 15, "2 eV": 9.1, "3 eV": 8.7, "5 eV": 6.3}, "plasmonic_quality_−ε1/ε2_at_633_nm": 0.87, "colour_CIELAB": {"L*": 79, "a*": 4, "b*": 18, "C*": 18}, "sunlight_absorbed_by_an_opaque_piece_percent": 35, "daylight_through_a_10_nm_film_percent": 45, "width_of_hyperbolic_range_eV": 0.0, "absorption_of_a_small_sphere_in_water_um2_per_um3": {"400 to 700 nm": 28, "700 to 1350 nm": 5.5}, "mean_interband_ε2_from_800_to_2500_nm": 28}, "ground_state": {"method": "r²SCAN", "program": "dft", "energy_above_hull_meV_per_atom": 59, "magnetic_order": "none"}, "notes_on_the_results": {"notes": ["The free electrons' plasma energy is 5.31 eV (5.6 across c and 4.6 along c). The plasmon is given for light polarised across c, where the crystal conducts best. With the transitions between bands, the lowest plasmon lies at 12.42 eV, where that polarisation's ε₁ rises through zero and ε₂, with the free electrons' part, is 0.83. By axis, the lowest plasmons are: none under 8 eV across c and 2.63 eV along c.", "Up to 8 eV, the mean ε₂ of the transitions between bands has a local peak of 9.5 at 3.5 eV. For light polarised across c, the ε₂ of the transitions between bands is already over 1 at 0.3 eV, the lowest energy that is looked at, so no onset is given. A clear window, in which it stays under 1 just above the plasmon, is looked for only where the plasmon lies under 5 eV.", "Between 0.5 and 5 eV, a small sphere of it in water absorbs with its most prominent peak at 2.48 eV, where its cross-section for each volume is 38 μm² per μm³ and ε is −2.6 + 4.8i for the polarisation that absorbs most. By 5 eV that cross-section has risen further, to 80. The sphere's plasmon needs ε₁ near −3.5 and a small ε₂.", "From 2.64 eV to 3.58 eV, ε₁ is negative for one polarisation and positive for another. But to count as hyperbolic it has to be larger in size than ε₂ in both, and no such range is 0.05 eV wide. Within that stretch it comes nearest at 3.08 eV, where ε is −1.5 + 8.7i across c and 3.6 + 8.8i along c."]}, "run_times": {"this_property": ["r²SCAN single point with independent-particle optics (10 atoms, 256 k-points, 128-point k-mesh for the optics, 163 bands, k·p interpolation between the k-points): 2.9 min on 4 vCPUs (Intel Xeon)."]}}